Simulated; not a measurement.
{"formula": "Cu2ZnSiSe4", "space_group": "Pmn2_1", "property": "point defect", "of": {"defect": "Al on Si's site"}, "method": {"name": "r²SCAN supercell at one k-point, searched from several starting structures in PBEsol, corrected for its size, and set against HSE06's band edges, with the energies of the states that are stable or nearly so from a larger supercell of 160 atoms", "program": "VASP 6.6.1, with our DFT code for the band edges and the permittivity, and pydefect 0.10.1 for the correction", "known_error": "Twenty-four acceptors' levels were 0.26 eV from measured ones on average, and mostly too deep; formation energies were 0.5 eV off for Schottky and Frenkel pairs, nearly all in halides, and a like calculation of neutral oxygen vacancies was 0.8 eV off; those tests had no larger supercell, with which 21 acceptors' error fell from 0.22 to 0.16 eV."}, "notes": ["Charges from +1 to −1 were calculated, in a supercell of 64 atoms whose images lie 12.1 Å apart. There, at one mean-value k-point, away from Γ, VASP relaxed eleven defect structures with PBEsol, and then, with r²SCAN, the best at each charge that the defect held. A relaxation stops, often at its first step in the second functional, once it is predicted to gain under 4 meV more in the first or 8 meV in the second, and that gain is counted. One that runs out of steps may have up to 50 meV left. The size correction (after Kumagai and Oba) uses a static permittivity of 9.5 to 10.4 by axis.", "Only the nearest neighbours are listed, so longer bonds may be left out.", "The remaining notes are on the crystal's structure and ground state.", "r²SCAN puts Cu's and Ag's filled d levels too high, so such a compound's gap is typically 0.6 to 1.1 eV too narrow, and can close."], "caution": "Some of these results are doubtful; see the notes after them.", "structure": {"cell": {"a": 7.738, "b": 6.772, "c": 6.452}, "sites": [["Cu", "4b", 0.2478, 0.1732, 0], ["Zn", "2a", 0, 0.3484, 0.4898], ["Si", "2a", 0, 0.6687, 0.9899], ["Se", "2a", 0, 0.3493, 0.8726], ["Se", "2a", 0, 0.6813, 0.3471], ["Se", "4b", 0.2399, 0.8369, 0.8703]], "relaxed_in": "r²SCAN", "starting_structure": "a calculated one from the Materials Project"}, "values": {"host_band_gap_eV": 1.68, "stable_charges": [0, -1], "transition_levels": [{"charges": "0/-1", "above_valence_band_eV": 0.07, "below_conduction_band_eV": 1.6, "kind": "shallow acceptor"}], "formation_energy_with_fermi_level_at_valence_band_top_eV": {"0": 0.8, "-1": 0.87}, "formation_energy_with_fermi_level_in_mid_gap_eV": 0.03, "growth_for_these_energies": {"favours_the_defect": "most", "chemical_potentials_from_elements_at_0_K_eV": {"Al": -1.75, "Si": -0.33}, "in_equilibrium_with": ["solid Cu₃SiSe₄ from OQMD", "solid CuZn₂AlSe₄ from Alexandria"]}}, "ground_state": {"method": "r²SCAN", "program": "our DFT code", "energy_above_hull_meV_per_atom": 4, "magnetic_order": "none"}, "notes_on_the_results": {"notes": ["Aligned by the mean electrostatic potential, HSE06's valence-band top lies 0.59 eV below r²SCAN's, and its conduction-band bottom 0.16 eV above r²SCAN's, whose gap is 0.92 eV with the supercell's settings. Unless it is said below, a deep level stays put while those edges move, so its depth changes by that edge's shift.", "With r²SCAN, VASP also relaxed the states that are stable or nearly so in a larger supercell, of 160 atoms whose images lie 15.5 Å apart, and corrected them likewise. That changed their energies by 0.00 eV at −1. The results include those changes, while the structures and any other state's energy are the first cell's. Counting from the valence-band top, the first cell alone gave (0/−1) shallow, about 0.071 eV from the valence-band top by a hydrogen-like model.", "The level (0/−1) is shallow: no deeper state of its hole was found by a search that began in PBEsol, and a hydrogen-like model with a calculated band mass of 0.53 free-electron masses binds it by roughly 0.071 eV.", "At a charge of −1, it has 4 Se at 2.37 Å, where Si had 4 Se at 2.30 Å.", "These energies put the crystal 4 meV per atom above its competing phases of other formulas, which is within the functional's error, so it is taken as level with them, which narrows the chemical potentials' range or fixes them.", "With the Fermi level less than 0.81 eV below the conduction-band bottom its energy is below zero, so it would form until it had pushed the Fermi level back.", "Another form of this crystal is 4 meV per atom lower, so this one may be unstable to a distortion that this supercell can't hold."]}, "run_times": {"this_property": ["Our DFT code, r²SCAN single point (16 atoms, 36 k-points): 20 s on 4 vCPUs (AMD EPYC).", "Our DFT code, HSE06 single point with band energies (16 atoms, 54 k-points, bands at 3 k-points): 4.3 min on 16 vCPUs (AMD EPYC).", "Our DFT code, r²SCAN single point with band energies (16 atoms, 54 k-points, bands at 4 k-points): 31 s on 4 vCPUs (Intel Xeon).", "Our DFT code, r²SCAN DFPT Γ-point phonons, permittivity and Born charges with their ground state (16 atoms, 72 k-points, further k-points of its own for the field's response): 24 min on 4 vCPUs (Intel Xeon Platinum 8259CL).", "pydefect, finite-size charge corrections, 11 runs: 2 to 3 s each on 4 vCPUs (AMD EPYC), summing to 29 s.", "Its runs, timed or not, include those on the perfect crystal, and any on an element, but not those behind its hull of competing phases."]}}